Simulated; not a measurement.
{"formula": "Pb(NH3)2Cl2", "space_group": "C2/m", "property": "lattice thermal conductivity", "of": {"temperature_K": 300}, "method": {"name": "harmonic phonons by finite displacements in r²SCAN+rVV10", "program": "Our DFT code for the forces and phonopy 4.13 for the interpolation, with our own scripts for the force constants and sums", "known_error": "In our tests of r²SCAN, 11 of 136 crystals with a measured structure had an imaginary mode, and in 7 crystals whose lowest mode was at 20i to 73i cm⁻¹, VASP's lay within 9 cm⁻¹ of it."}, "notes": ["Wavevectors q are in the reciprocal axes of the conventional cell.", "The vibrations are calculated without spin–orbit coupling, which can shift them with such heavy atoms.", "The remaining notes are on the crystal's structure and ground state.", "Without spin–orbit coupling, the gap in r²SCAN+rVV10 of a halide of Tl or Pb is typically about 10% too narrow.", "With spin–orbit coupling a gap in r²SCAN+rVV10 is usually too narrow, so it needn't be nearer the real one than the gap without."], "structure": {"cell": {"a": 13.128, "b": 4.3, "c": 5.931, "beta": 94.41}, "sites": [["Pb", "2a", 0, 0, 0], ["N", "4i", 0.1394, 0, 0.3478], ["H", "4i", 0.2101, 0, 0.288], ["H", "8j", 0.1345, 0.1886, 0.4501], ["Cl", "4i", 0.3888, 0, 0.2008]], "relaxed_in": "r²SCAN+rVV10", "starting_structure": "a calculated one from the Alexandria database"}, "values": {"conductivity_W_per_m_K": null}, "ground_state": {"method": "r²SCAN+rVV10", "program": "our DFT code", "energy_above_hull_meV_per_atom": 9, "magnetic_order": "none"}, "notes_on_the_results": {"notes": ["No conductivity was calculated, since the Boltzmann equation needs every phonon to be real.", "There are imaginary modes at 4 of the 6 wavevectors that were calculated. The lowest calculated mode is 32i cm⁻¹ at q = (1/2, 1/2, 0). It has 60% of its kinetic energy on Cl, 23% on Pb and 13% on N. So the crystal would distort at 0 K, unless zero-point motion prevents it. Heat can make such a structure stable, which harmonic phonons can't show.", "The remaining notes are on the crystal's structure and ground state.", "The crystal's relaxation began in space group P-1 with 11 atoms in the primitive cell, and ended within 0.03 Å of the higher symmetry of space group C2/m.", "The crystal lies 9 meV per atom above another structure of this formula, one built by analogy with a form of MgN₂H₆Cl₂, in space group Imma."]}, "run_times": {"this_property": ["Our DFT code, r²SCAN+rVV10 single point, 23 runs (11 atoms, 72 k-points): 11 to 20 s each on 4 vCPUs (Intel Xeon), summing to 6.4 min.", "Our DFT code, r²SCAN+rVV10 single point, 69 runs (22 atoms, 36 k-points): 6 to 14 s each on 16 vCPUs (Intel Xeon), summing to 11 min.", "Our DFT code, r²SCAN DFPT permittivity and Born charges with their ground state (11 atoms, 60 k-points, further k-points of its own for the field's response): 13 s on 16 vCPUs (Intel Xeon).", "phonopy, phonon spectrum and thermal properties from given force constants (11 atoms): 14 s on 4 vCPUs (Intel Xeon).", "phonopy, phonon density of states from given force constants (11 atoms): 7 s on 4 vCPUs (Intel Xeon).", "Together these used 3.4 vCPU-hours."]}}